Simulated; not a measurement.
{"film": "amorphous In–Ga–Zn oxide (In:Ga:Zn = 1:1:2)", "defect": "an oxygen vacancy", "method": "Plane-wave PAW DFT in VASP 6.6.1, with the potentials In_d, Ga_d_GW, Zn, O and H, at 450 eV, in a periodic amorphous cell of about 72 metal atoms, made self-consistent at the one k-point (¼, ¼, ¼). Each run begins with a rough one in PBEsol, which in a charged cell gives a BRMIX warning, as it starts from neutral atoms. Every run is a single point at a structure that r²SCAN relaxed in our DFT code, in a cell that a learned potential had quenched. A defect's structure is a minimum from a search about one site. It needn't be the lowest there, nor its charge the stable one. The cell has one defect for about 100 O, and a uniform background cancels any charge. Its O are matched to the perfect film's by the least movement, which also names any vacant site, and a distance from the defect is from the nearest of that site and its H. r²SCAN and LAK are meta-GGAs, and HSE06 is a screened hybrid. A quadrupole coupling, as NMR sees it, is C_Q = eQV_zz/h, where V_zz is the largest principal value in size of the electric field gradient at the nucleus, with the atoms at rest and no spin. η is that tensor's asymmetry, from 0 to 1, and near 1 the sign of C_Q means little. Q is 2.85783 for ²H, −25.58 for ¹⁷O, 772 for ¹¹⁵In, 107 for ⁷¹Ga and 122 for ⁶⁷Zn, in mb (Pyykkö, Mol. Phys. 116, 1328, 2018), the last good to 8%. The cores are frozen, so their polarisation is left out. The atoms described are any H, any hydroxyl's O, the nearest metal to any H on metal and, where electrons are trapped, the nearby metal or pair of metals whose spheres gain most s electrons in r²SCAN. Beside an H, those must also match the metals that hold the electrons in our DFT code. If that leaves no O or no metal, the most changed one is added, which is that within 4 Å whose 1s level the defect moves most, up or down. In, Ga and Zn count as bonded to O within 2.65, 2.35 and 2.5 Å, and to H within 2.45, 2.2 and 2.25, and H to O within 1.3.", "film's_making": "The film is modelled by 8 cubic, periodic and stoichiometric cells of 162 atoms, with no surface and no hydrogen of their own. A learned potential cooled each from a melt, at 30 K/ps from 1,900 to 700 K, at no pressure. Most compositions were cooled more slowly, but those like this one then tend to crystallise. r²SCAN relaxed the cells to zero pressure, though a cube keeps a shear stress of about 1 GPa, and aged them: it put a vacancy (neutral, and +2) or a proton at each O, or a hydride beside each metal atom, relaxed, undid that and relaxed again, and kept any form that was over 0.04 eV lower with no O–O or metal–metal bond. A wider search can still find lower ones. A sputtered or ALD film isn't made so, and its structure may differ.", "known_errors": "Against PySCF's r²SCAN with all electrons in 11 small molecules, the gradients at In, Ga and Zn were on average 10 to 12% too small with the usual potentials, and 2 to 4% with semicore ones, which free the next s and p shells. With either they were about 4% too small at O, and 3% too large at H. In four cells of amorphous InGaZnO₄, semicore potentials raised In's by 10%, Ga's by 9% and Zn's by 4%. No value here is corrected for that. In five defects' cells with the usual potentials, a cutoff of 600 eV or four k-points moved an element's in r²SCAN by under 1% on average. No larger cell was tried, and no second code has repeated a film.", "lab_check": "Against seven measured couplings of Zn, Ga and O in crystalline oxides and hydroxides, r²SCAN's median miss was 20%, which misses our bar of 15%, LAK's 20% and HSE06's 18%. r²SCAN's were 20 to 26% too small at three Ga, 43% at the one Zn, and up to 17% too large at three O. With semicore potentials, which we tried afterwards, its median miss was 18%. We found none at In or H, or in a film.", "series": "Quadrupole couplings: oxygen vacancies in amorphous In–Ga–Zn oxide (In:Ga:Zn = 1:1:2)", "cell": {"name": "cell 7, site 89", "atoms_with_no_defect": "In18 Ga18 Zn36 O90", "side_Å": 12.91, "film's_density_g/cm³": 5.67}, "charge": "+2", "metals_about_the_vacant_site_in_the_perfect_film": "In2Ga", "atoms_within_4_Å_of_the_defect_or_described_below,_by_their_numbers_in_this_cell,_xyz_in_Å": "the vacant site: 0.00 0.00 0.00; O 75: 1.52 1.26 -1.04; In 6: 0.47 -0.04 -2.23; In 17: 1.10 1.80 0.98; O 83: -2.63 0.87 -0.28; O 117: -1.50 -0.88 -2.40; O 76: -0.71 2.81 0.78; O 135: 0.64 0.83 2.86; O 99: 1.25 -2.04 -2.13; Ga 23: -0.35 -0.68 3.11; O 149: 0.08 -2.30 2.34; O 151: -2.56 -1.96 0.68; O 132: -2.05 -0.02 2.62; Ga 27: -3.14 -0.20 1.11; Ga 19: -2.01 2.62 -0.50; O 91: 3.07 1.01 1.19; Zn 51: -2.64 -2.00 -1.25; O 80: -1.56 2.38 -2.29; Zn 62: -2.69 0.77 -2.35; Ga 30: -1.33 -3.12 1.46", "about_this_form": ["A wider search in r²SCAN has since found a lower form at this site and charge.", "The film doesn't go back once this defect is undone, so its changes include a lasting rearrangement."], "nuclei": [{"nucleus": "¹⁷O of atom 132", "is": "the most changed O within 4 Å", "neighbours_(and_how_many_O_each_metal_has)": "Zn at 1.86 Å (3 O), Ga at 1.87 Å (4 O), Ga at 1.89 Å (4 O)", "from_the_defect_Å": 3.33, "in_the_perfect_film": "Ga at 1.84 Å (4 O), Ga at 1.85 Å (4 O), Zn at 2.01 Å (4 O)", "moved_from_there_Å": 0.16, "in_the_perfect_film_in_r²SCAN": {"C_Q_MHz": 5.37, "η": 0.48}, "C_Q_MHz": {"r²SCAN": 5.57, "LAK": 5.11, "HSE06": 5.79}, "η": {"r²SCAN": 0.5, "LAK": 0.51, "HSE06": 0.51}}, {"nucleus": "⁶⁷Zn of atom 62", "is": "the most changed metal within 4 Å", "neighbours": "O at 1.89, 1.98, 2.04 and 2.07 Å; nearest metal Ga at 2.70 Å", "from_the_defect_Å": 3.66, "in_the_perfect_film": "O at 1.87, 1.88 and 1.99 Å; nearest metal Ga at 2.96 Å", "moved_from_there_Å": 0.44, "in_the_perfect_film_in_r²SCAN": {"C_Q_MHz": 49.6, "η": 0.61}, "C_Q_MHz": {"r²SCAN": -24.8, "LAK": -25.1, "HSE06": -26.1}, "η": {"r²SCAN": 0.67, "LAK": 0.67, "HSE06": 0.63}}], "other_atoms_within_4_Å": {"columns": "the atom (and its neighbours), its distance from the defect in Å, C_Q in MHz in the perfect film in r²SCAN, the same here in r²SCAN, LAK and HSE06, and η here in r²SCAN", "rows": ["O 75 (In2Zn, was In2Zn2) 2.23 -2.21 6.37 5.86 6.65 0.67", "In 6 (4 O, was 5 O) 2.28 282 -237 -233 -255 0.85", "In 17 (5 O, was 6 O) 2.33 -246 292 288 307 0.62", "O 83 (Ga2Zn) 2.79 4.39 5.44 5.05 5.66 0.84", "O 117 (InZn3) 2.96 2.56 -3.37 -3.18 -3.56 0.53", "O 76 (InGaZn) 3.00 5.39 5.14 4.67 5.38 0.36", "O 135 (InGaZn) 3.04 5.50 5.07 4.79 5.26 0.46", "O 99 (In3) 3.20 4.51 4.52 4.24 4.72 0.44", "Ga 23 (4 O) 3.21 21.1 -17.3 -17.2 -18.0 0.21", "O 149 (InGa2Zn) 3.28 3.14 4.17 3.88 4.29 0.47", "O 151 (Ga2Zn) 3.30 5.37 5.71 5.25 5.90 0.78", "Ga 27 (4 O) 3.34 18.9 12.9 12.9 13.3 0.72", "Ga 19 (4 O) 3.34 -6.6 12.9 12.9 13.6 0.63", "O 91 (In2Zn2) 3.44 -2.55 -2.38 -2.27 -2.42 0.32", "Zn 51 (4 O) 3.53 27.9 27.5 28.1 27.8 0.47", "O 80 (InGaZn) 3.65 4.51 3.85 3.59 4.04 0.37", "Ga 30 (4 O) 3.70 -10.6 8.3 8.3 8.8 0.21"]}, "run_times": ["r²SCAN ground state, with core levels and field gradients, in VASP, 2 runs (161 to 162 atoms): 623 to 710 s each on 16 vCPUs (AMD EPYC).", "LAK ground state, with core levels and field gradients, in VASP (161 atoms): 1,087 s on 16 vCPUs (AMD EPYC).", "HSE06 ground state, with core levels and field gradients, in VASP (161 atoms): 3,450 s on 16 vCPUs (AMD EPYC)."]}